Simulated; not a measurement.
{"formula": "TlAlW2O8", "space_group": "P-3m1", "property": "electric field gradients and quadrupole couplings", "method": {"name": "r²SCAN", "program": "dft", "known_error": "In our tests on 74 crystals, 83 quadrupole couplings of various elements lay typically 10% from the measured ones, and within 25% four times in five, though small ones can be far off."}, "notes": ["The gradients are for atoms at rest. Vzz is the tensor's principal value of largest size. A coupling is the size of eQVzz/h, for the isotope's tabulated quadrupole moment Q (Stone, IAEA, INDC(NDS)-0833, 2021). A site's number counts its element's sites in the structure's order.", "Spin–orbit coupling is left out, which can move the gradients at and beside Tl and W. In our tests it moved some heavy elements' by next to nothing, and Bi's in Bi₂Se₃ by over half.", "We haven't compared a gradient at Tl and W with measurement, so the known error doesn't cover it.", "The remaining notes are on the crystal's structure and ground state.", "In a wide-gap oxide of Ti, V, Nb, Ta, Mo or W, the gap in r²SCAN is typically 0 to 15% below the measured edge of absorption, by our tests.", "With spin–orbit coupling a gap in r²SCAN is usually too narrow, so it needn't be nearer the real one than the gap without."], "structure": {"cell": {"a": 5.582, "c": 7.377}, "sites": [["Tl", "1a", 0, 0, 0], ["Al", "1b", 0, 0, 0.5], ["W", "2d", "1/3", "2/3", 0.2743], ["O", "2d", "1/3", "2/3", 0.0382], ["O", "6i", 0.1579, 0.8421, 0.35]], "relaxed_in": "r²SCAN", "starting_structure": "a calculated one from the Alexandria database"}, "values": {"sites": {"Tl": {"Vzz_1e21_V_per_m2": -7.8, "asymmetry": 0.0}, "Al": {"Vzz_1e21_V_per_m2": -0.043, "asymmetry": 0.0, "Vzz_axis": "along c", "isotope": "27Al", "quadrupole_coupling_size_MHz": 0.151, "highest_NQR_line_MHz": 0.045}, "W": {"Vzz_1e21_V_per_m2": 4.98, "asymmetry": 0.0}, "O1": {"Vzz_1e21_V_per_m2": 0.26, "asymmetry": 0.0, "isotope": "17O", "quadrupole_coupling_size_MHz": 0.161, "highest_NQR_line_MHz": 0.048}, "O2": {"Vzz_1e21_V_per_m2": 3.9, "asymmetry": 0.23, "isotope": "17O", "quadrupole_coupling_size_MHz": 2.41, "highest_NQR_line_MHz": 0.716}}}, "ground_state": {"method": "r²SCAN", "program": "dft", "energy_above_hull_meV_per_atom": 18, "magnetic_order": "none"}, "notes_on_the_results": {"notes": ["By Löwdin's projections, Al's p orbital along the axis of Vzz holds 0.44 electrons, and the two across it 0.42 each on average. These counts move charge from anions to cations, so they compare only between sites with like neighbours, and to about 0.03 electron. In our tests an imbalance of under 0.2 electron followed the gradient poorly."]}, "run_times": {"this_property": ["r²SCAN single point with electric field gradients (12 atoms, 240 k-points): 12 s on 4 vCPUs (Intel Xeon).", "r²SCAN single point (12 atoms, 240 k-points): 14 s on 4 vCPUs (Intel Xeon).", "Together these used 1.7 vCPU-minutes."]}}